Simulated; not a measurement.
{"formula": "MnFe3", "space_group": "P4/mmm", "property": "magnetocrystalline anisotropy and orbital moments", "method": {"name": "r²SCAN with spin–orbit coupling, in the projected form, by second variation, summed by tetrahedra", "program": "dft", "known_error": "On 20 ferromagnetic metals in our tests, given their measured structures and orders, it had the measured easy direction for 16 and the anisotropy constant within a factor of two for 10, but another order can reverse its sign. r²SCAN has no unique form for spins that can tilt. On 60 random magnets with small cells, in the DFT code but with smearing, older PAW data and coarser k-meshes, the spin–orbit part in its multicollinear form, which we trust less, differed from the projected form's by a median of 21%, and had the other sign for 6. In the projected form, second variation came within 10% of self-consistent runs for 56 of the 58 of those that had both."}, "notes": ["These values belong to the calculated collinear order, which may well not be the real one, and another order would have others.", "The anisotropy is for 0 K, and includes the dipolar energy. We haven't tested the orbital moments against measurements.", "The remaining notes are on the crystal's structure and ground state.", "r²SCAN puts the magnetic metals Cr, Fe and Co too low in energy beside many of their compounds, so one that has been made can seem unstable, most of all where that element is among its competing phases.", "r²SCAN can give a metal moments that are too large, or that the real one lacks, and can choose the wrong order."], "caution": "The crystal's structure or ground state is in some doubt; see the notes after the results.", "values": {"anisotropy_constant_MJ_per_m3": -1.93, "anisotropy_energy_meV_per_magnetic_atom": -0.15, "easy_plane_at_right_angles_to": "c", "direction_is_clear_of_the_k_point_error": true, "orbital_moments_μB": {"spins along c": {"Mn": 0.002, "Fe1": 0.052, "Fe2": 0.05}, "spins along a": {"Mn": 0.005, "Fe1": 0.048, "Fe2": 0.047}}}, "structure": {"cell": {"a": 2.881, "c": 5.852}, "sites": [["Mn", "1a", 0, 0, 0], ["Fe", "1b", 0, 0, 0.5], ["Fe", "2h", 0.5, 0.5, 0.2597]], "relaxed_in": "r²SCAN", "starting_structure": "a calculated one from the Materials Project"}, "ground_state": {"method": "r²SCAN", "program": "dft", "energy_above_hull_meV_per_atom": 79, "magnetic_order": "antiferromagnetic"}, "notes_on_the_results": {"notes": ["In the calculated order, spins are parallel out to 2.48 Å, and opposed in half of the Fe2–Mn pairs at 2.54 Å and in none of the Fe2–Fe2 pairs at 2.81 Å. An element's sites are numbered as they come in the structure. The real crystal's pattern can be another.", "Spin–orbit coupling is added to the collinear state by second variation. In r²SCAN the spin moments within atomic spheres are Mn ±3.19; Fe1 ±2.72; Fe2 ±2.83 and ±2.79 μB. The magnetic atoms are taken to be those of Mn, Fe1 and Fe2.", "The spins lie in the plane at right angles to c. Along c they cost 0.146 meV per magnetic atom more, so K = −1.93 MJ/m³, to within about 0.02 from the k-points and how they are summed.", "In meV per magnetic atom, the energy along a less that along c is made of +0.016 from spin–orbit coupling in second variation with smearing, +0.000 from removing the smearing and −0.162 from the dipolar fields between the atoms (without a sample's shape). Half the change in each element's spin–orbit energy is Mn −0.015, Fe +0.029. That splits what two elements cause together equally between them, and would add up to the first part if second order were exact.", "Orbital moments are means over a site's atoms, projected on orthogonalised (Löwdin) atomic orbitals, in second variation, and positive where parallel to the atom's spin.", "The dipolar part is summed over the spin density of the run without spin–orbit coupling. It leaves out each atom's field on itself, taking an atom to be all the points that lie nearest to it. With touching spheres as the atoms, it would be −0.161 meV per magnetic atom, in place of −0.162.", "In its projected form, r²SCAN sees the spin density only along the direction that is being tested, so a tilt of the spins away from that direction has no exchange field.", "The finest k-mesh has 3,200 points. The directions' energies are summed on it by tetrahedra, which have no smearing but converge more slowly with the k-mesh. The density, the spin and orbital moments and the elements' shares have a Gaussian smearing of 0.1 eV. The PAW data and the cutoff, of 561 eV, are the defaults of the DFT code.", "The remaining notes are on the crystal's structure and ground state.", "In its magnetic order, a distortion shifts atoms by up to 0.02 Å, which is averaged out in the structure that is given."]}, "run_times": {"this_property": ["r²SCAN single point (8 atoms, 400 k-points, spin-polarised): 21 s on 4 vCPUs (Intel Xeon).", "NumPy and SciPy, dipolar sum over the spin density: 3 s on 4 vCPUs (Intel Xeon).", "r²SCAN single point with force-theorem magnetic anisotropy, continued from the converged state (8 atoms, 400 k-points, 3,200-point k-mesh for the non-self-consistent bands, spin-polarised): 4.9 min on 4 vCPUs (Intel Xeon).", "Together these used 21 vCPU-minutes."]}}